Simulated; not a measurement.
{"formula": "SrCo2P2", "space_group": "I4/mmm", "property": "electric field gradients and quadrupole couplings", "method": {"name": "r²SCAN", "program": "dft", "known_error": "In our tests on 74 crystals, none a known magnet or with a U, 83 quadrupole couplings lay typically 10% from the measured ones, but small ones can be far off, and in four salts with nearly degenerate d orbitals Fe's Mössbauer splittings were mostly 1.6 to 3 times too large."}, "notes": ["The gradients are for atoms at rest. Vzz is the tensor's principal value of largest size. A coupling is the size of eQVzz/h, for the isotope's tabulated quadrupole moment Q (Stone, IAEA, INDC(NDS)-0833, 2021).", "The gradients are those of the magnetic state, whose order, uneven filling of the orbitals or slight distortion can give a site a gradient or an asymmetry that the structure's symmetry forbids. Where it makes a site's atoms differ, the largest is given. An NQR line leaves out the hyperfine field of that order, which would split it.", "The remaining notes are on the crystal's structure and ground state.", "r²SCAN can give a metal moments that are too large, or that the real one lacks, and can choose the wrong order."], "caution": "Some of these results are doubtful; see the notes after them.", "values": {"sites": {"Sr": {"Vzz_1e21_V_per_m2": -2.87, "asymmetry": 0.0, "isotope": "87Sr", "quadrupole_coupling_size_MHz": 21.2, "highest_NQR_line_MHz": 3.53}, "Co": {"Vzz_1e21_V_per_m2": -1.5, "asymmetry": 0.0, "Vzz_axis": "along c", "isotope": "59Co", "quadrupole_coupling_size_MHz": 15.2, "highest_NQR_line_MHz": 3.26}, "P": {"Vzz_1e21_V_per_m2": 0.66, "asymmetry": 0.0}}}, "structure": {"cell": {"a": 3.791, "c": 11.459}, "sites": [["Sr", "2a", 0, 0, 0], ["Co", "4d", 0, 0.5, 0.25], ["P", "4e", 0, 0, 0.3462]], "relaxed_in": "r²SCAN", "starting_structure": "a measured one from the Crystallography Open Database"}, "ground_state": {"method": "r²SCAN", "program": "dft", "energy_above_hull_meV_per_atom": 0, "magnetic_order": "ferromagnetic", "kind_of_order_is_decided_in_this_method": false}, "notes_on_the_results": {"notes": ["By Löwdin's projections, Co's d orbitals hold 7.98 electrons, and dxy + dx²−y² − (dxz + dyz)/2 − dz² is −0.21, with z along the axis of Vzz. These counts move charge from anions to cations, so they compare only between sites with like neighbours, and to about 0.03 electron. A positive imbalance makes Vzz more positive, but uneven p orbitals, which aren't counted, often outweigh it.", "At Sr and P, a coarser mesh of k-points may change the gradient by up to a quarter, or by 0.04 × 10²¹ V/m² where it is small.", "The remaining notes are on the crystal's structure and ground state.", "The magnetic order is undecided, since the lowest states are too close to rank with confidence."]}, "run_times": {"this_property": ["r²SCAN single point with electric field gradients (5 atoms, 4,500 k-points, spin-polarised): 41 s on 16 vCPUs (AMD EPYC).", "r²SCAN single point with electric field gradients (5 atoms, 2,304 k-points, spin-polarised): 35 s on 4 vCPUs (AMD EPYC).", "r²SCAN single point (5 atoms, 1,600 k-points, spin-polarised): 24 s on 4 vCPUs (AMD EPYC).", "Together these used 15 vCPU-minutes."]}}